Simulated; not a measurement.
{"formula": "AgZn4Al7", "space_group": "P-3m1", "property": "optical response and colour of a metal", "method": {"name": "r²SCAN", "program": "dft", "known_error": "In our tests on 21 metals, its reflectance near 633 nm missed the measured one by 4 percentage points in the median, but by 19 to 28 in copper, TiN and AuAl₂, and in an earlier test by 38 in VN."}, "notes": ["The spectrum is that of independent particles, without local fields or spin–orbit coupling. The free electrons' damping isn't calculated, but taken as 0.1 eV. The transitions between bands are smeared by 0.1 eV, and their lifetimes, which would smooth peaks and dips, are left out.", "A reflectance is a flat surface's at normal incidence, and the colour is that of its mirror reflection in daylight. They and ε are means over polarisations. The film is free-standing and has that mean ε, and the sunlight is AM1.5G. The sphere is far smaller than the wavelength, and a value for a range is a mean over photon energy. The dip is the lowest clear local minimum from 390 to 750 nm, and its place is only rough.", "The lowest plasmon is taken as the first energy at which ε₁ rises through zero with an ε₂ under 2, or under 5 if that zero is sharp. The strongest peak of energy loss can lie far higher. Over 8 eV ε₁ often grazes zero, so the plasmon can be many eV wide, and another zero could have counted. Its energy hasn't been tested against measurement."], "structure": {"cell": {"a": 2.853, "c": 26.601}, "sites": [["Ag", "1a", 0, 0, 0], ["Zn", "2d", "1/3", "2/3", 0.1669], ["Zn", "2d", "1/3", "2/3", 0.4171], ["Al", "1b", 0, 0, 0.5], ["Al", "2c", 0, 0, 0.2493], ["Al", "2d", "1/3", "2/3", 0.6656], ["Al", "2d", "1/3", "2/3", 0.9151]], "relaxed_in": "r²SCAN", "starting_structure": "a calculated one from the Alexandria database"}, "values": {"unscreened_plasma_energy_of_free_electrons_eV": 8.52, "least_unscreened_plasma_energy_over_polarisations_eV": 7.81, "polarisation_of_plasmon_and_onset": "across c", "lowest_plasmon_eV": 14.31, "interband_onset_eV": null, "reflectance_percent": {"450 nm": 86, "550 nm": 84, "633 nm": 82, "650 nm": 83}, "permittivity_at_633_nm": {"ε1": -35, "ε2": 29}, "dip_in_reflectance": {"wavelength_nm": 610, "reflectance_percent": 82}, "interband_ε2": {"0.5 eV": 227, "0.75 eV": 146, "1 eV": 65, "1.25 eV": 41, "1.5 eV": 33, "2 eV": 28, "3 eV": 9.7, "5 eV": 2.0}, "plasmonic_quality_−ε1/ε2_at_633_nm": 1.2, "colour_CIELAB": {"L*": 93, "a*": 0, "b*": -1, "C*": 1}, "sunlight_absorbed_by_an_opaque_piece_percent": 13, "daylight_through_a_10_nm_film_percent": 10, "width_of_hyperbolic_range_eV": 0.0, "absorption_of_a_small_sphere_in_water_um2_per_um3": {"400 to 700 nm": 4.5, "700 to 1350 nm": 1.1}, "mean_interband_ε2_from_800_to_2500_nm": 89}, "ground_state": {"method": "r²SCAN", "program": "dft", "energy_above_hull_meV_per_atom": 37, "magnetic_order": "none"}, "notes_on_the_results": {"notes": ["The free electrons' plasma energy is 8.52 eV (8.9 across c and 7.8 along c). The plasmon is given for light polarised across c, where the crystal conducts best. With the transitions between bands, the lowest plasmon lies at 14.31 eV, where that polarisation's ε₁ rises through zero and ε₂, with the free electrons' part, is 0.47.", "For light polarised across c, the ε₂ of the transitions between bands is already over 1 at 0.3 eV, the lowest energy that is looked at, so no onset is given. A clear window, in which it stays under 1 just above the plasmon, is looked for only where the plasmon lies under 5 eV.", "At 633 nm, depending on the polarisation, it reflects 83% across c and 80% along c, a contrast of 3 points.", "The absorption of a small sphere of it in water has no strong, clear peak between 0.5 and 5 eV, but rises to 47 μm² per μm³ by 5 eV. The sphere's plasmon needs ε₁ near −3.5 and a small ε₂."]}, "run_times": {"this_property": ["r²SCAN single point with independent-particle optics (12 atoms, 441 k-points, 107 bands, k·p interpolation between the k-points): 91 s on 4 vCPUs (AMD EPYC)."]}}